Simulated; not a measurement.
{"formula": "Sr2Ge2Bi", "space_group": "Cmmm", "property": "optical response and colour of a metal", "method": {"name": "r²SCAN+rVV10", "program": "dft", "known_error": "In our tests on 21 metals, its reflectance near 633 nm missed the measured one by 4 percentage points in the median, but by 19 to 28 in copper, TiN and AuAl₂, and in an earlier test by 38 in VN."}, "notes": ["The spectrum is that of independent particles, without local fields or spin–orbit coupling. The free electrons' damping isn't calculated, but taken as 0.1 eV. The transitions between bands are smeared by 0.1 eV, and their lifetimes, which would smooth peaks and dips, are left out.", "A reflectance is a flat surface's at normal incidence, and the colour is that of its mirror reflection in daylight. They and ε are means over polarisations. The film is free-standing and has that mean ε, and the sunlight is AM1.5G. The sphere is far smaller than the wavelength, and a value for a range is a mean over photon energy. The dip is the lowest clear local minimum from 390 to 750 nm, and its place is only rough.", "The lowest plasmon is taken as the first energy at which ε₁ rises through zero with an ε₂ under 2, or under 5 if that zero is sharp. The strongest peak of energy loss can lie far higher. Over 8 eV ε₁ often grazes zero, so the plasmon can be many eV wide, and another zero could have counted. Its energy hasn't been tested against measurement."], "structure": {"cell": {"a": 4.216, "b": 14.927, "c": 4.53}, "sites": [["Sr", "4i", 0, 0.1287, 0], ["Ge", "4j", 0, 0.2978, 0.5], ["Bi", "2c", 0.5, 0, 0.5]], "relaxed_in": "r²SCAN+rVV10", "starting_structure": "a calculated one, made by putting other elements into a structure from the Materials Project or the Crystallography Open Database and relaxing it with the learned potential PET-OMat"}, "values": {"unscreened_plasma_energy_of_free_electrons_eV": 3.56, "least_unscreened_plasma_energy_over_polarisations_eV": 3.44, "polarisation_of_plasmon_and_onset": "none, as they are those of the mean ε", "lowest_plasmon_eV": 12.76, "interband_onset_eV": null, "reflectance_percent": {"450 nm": 45, "550 nm": 39, "633 nm": 36, "650 nm": 35}, "permittivity_at_633_nm": {"ε1": 5.5, "ε2": 12}, "dip_in_reflectance": {"wavelength_nm": 670, "reflectance_percent": 35}, "interband_ε2": {"0.5 eV": 24, "0.75 eV": 20, "1 eV": 17, "1.25 eV": 14, "1.5 eV": 13, "2 eV": 13, "3 eV": 13, "5 eV": 6.9}, "colour_CIELAB": {"L*": 69, "a*": -1, "b*": -7, "C*": 7}, "sunlight_absorbed_by_an_opaque_piece_percent": 54, "daylight_through_a_10_nm_film_percent": 33, "width_of_hyperbolic_range_eV": 0.0, "absorption_of_a_small_sphere_in_water_um2_per_um3": {"400 to 700 nm": 11, "700 to 1350 nm": 11}, "mean_interband_ε2_from_800_to_2500_nm": 17}, "ground_state": {"method": "r²SCAN+rVV10", "program": "dft", "energy_above_hull_meV_per_atom": 43, "magnetic_order": "none"}, "notes_on_the_results": {"notes": ["The free electrons' plasma energy is 3.56 eV (3.5 along a, 3.4 along b and 3.7 along c). The mean ε₁ first rises through zero at 1.23 eV, but with an ε₂ of 14 that is too damped to count as a plasmon. The lowest zero that is sharp, or has little loss, is the plasmon at 12.76 eV.", "Up to 8 eV, the mean ε₂ of the transitions between bands has a local peak of 15 at 2.6 eV. It is already over 1 at 0.3 eV, the lowest energy that is looked at, so no onset is given. A clear window, in which it stays under 1 just above the plasmon, is looked for only where the plasmon lies under 5 eV.", "At 633 nm, by axis, ε is 7.6 + 8.8i along a, 4.8 + 26i along b and 4.1 + 3.0i along c. Depending on the polarisation, it reflects 34% along a, 55% along b and 17% along c, a contrast of 38 points.", "Between 0.5 and 5 eV, a small sphere of it in water absorbs with its most prominent peak at 1.09 eV, where its cross-section for each volume is 14 μm² per μm³ and ε is −2.9 + 4.3i for the polarisation that absorbs most. By 5 eV that cross-section has risen further, to 73. The sphere's plasmon needs ε₁ near −3.5 and a small ε₂.", "From 2.14 eV to 5.25 eV, ε₁ is negative for one polarisation and positive for another, and that is the widest of several such stretches. But to count as hyperbolic it has to be larger in size than ε₂ in both, and no such range is 0.05 eV wide. Within that stretch it comes nearest at 3.76 eV, where ε is −1.8 + 13i along a, −9.4 + 6.4i along b and 5.6 + 7.4i along c."]}, "run_times": {"this_property": ["r²SCAN+rVV10 single point with independent-particle optics (5 atoms, 400 k-points, 100-point k-mesh for the optics, 82 bands, k·p interpolation between the k-points): 42 s on 4 vCPUs (AMD EPYC)."]}}